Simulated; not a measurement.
{"formula": "Y2Ag3SnTe6", "space_group": "C2/m", "property": "relaxed structure and formation energy", "method": {"name": "r²SCAN+rVV10", "program": "dft"}, "notes": ["DFT took every step of the relaxation. No distortion of lower symmetry was looked for, except any that an order of spins or orbitals brings, so the crystal may be unstable against one.", "The values with spin–orbit coupling rest on a further run, with no atom moved. All the others leave it out.", "The hull is built from a list of measured and predicted phases of these elements, in the same method. Most of those were relaxed by a learned potential and then loosely by DFT, which in a few left the potential's cell as it was.", "In our tests the cohesive energies of 22 transition metals missed by 0.4 eV per atom on average, and a compound carries its elements' errors in proportion.", "The states at the Fermi level are averaged over about 0.1 eV.", "A label such as Ag1 counts that element's sites, in the structure's order.", "The formation energy is relative to fcc Ag, hcp Y (ferromagnetic in r²SCAN+rVV10, unlike the real metal; the moments lower that metal by about 40 meV per Y atom), grey Sn and trigonal Te.", "Our list of phases has no other structure of this formula, so none was compared."], "values": {"formation_energy_eV_per_atom": -0.727, "energy_above_hull_meV_per_atom": 65, "cohesive_energy_eV_per_atom": 3.78, "band_gap_eV": 0.0, "states_at_fermi_level_per_eV_per_atom": 0.19, "unenhanced_sommerfeld_coefficient_mJ_per_K2_per_mol_of_atoms": 0.45, "density_g_per_cm3": 6.71, "volume_Å3_per_atom": 28.57, "magnetic_order": "none", "formation_energy_with_spin_orbit_eV_per_atom": -0.719, "band_gap_with_spin_orbit_eV": 0.0, "states_at_fermi_level_with_spin_orbit_per_eV_per_atom": 0.2, "dimensions_of_bonding": 3, "is_polar": false, "nearest_neighbours_Å": {"Ag–Te": 2.87, "Sn–Te": 3.07, "Y–Te": 3.07}, "neighbours": {"Ag1": "6 Te (4 at 2.94 and 2 at 3.14 Å) [AgTe₆ octahedron, angles 86 to 94°]", "Ag2": "5 Te (1 at 2.87, 2 at 2.91 and 2 at 3.05 Å) [AgTe₅ square pyramid]", "Y": "6 Te at 3.07 to 3.15 Å [YTe₆ octahedron, angles 86 to 97°]", "Sn": "6 Te (2 at 3.07 and 4 at 3.08 Å) [SnTe₆ octahedron]", "Te1": "3 Ag (1 at 2.87 and 2 at 3.05 Å), 2 Y at 3.07 Å and 1 Sn at 3.07 Å", "Te2": "3 Ag (2 at 2.91 and 1 at 3.14 Å) and 3 Y (2 at 3.08 and 1 at 3.10 Å)", "Te3": "2 Ag at 2.94 Å, 2 Sn at 3.08 Å and 1 Y at 3.15 Å"}, "shortest_distances_of_other_pairs_Å": {"Ag–Y": 3.77}, "lowest_mixture_of_other_formulas": [{"formula": "Y2Te3", "space_group": "Fddd", "share_of_atoms": 0.417, "formation_energy_eV_per_atom": -1.685, "structure_is_from": "the Materials Project"}, {"formula": "AgSnTe2", "space_group": "R-3m", "share_of_atoms": 0.333, "formation_energy_eV_per_atom": -0.208, "structure_is_by_analogy": true}, {"formula": "Ag2Te", "space_group": "P2_1/c", "share_of_atoms": 0.25, "formation_energy_eV_per_atom": -0.081, "structure_is_from": "the Materials Project"}], "energy_above_that_mixture_meV_per_atom": 65}, "structure": {"cell": {"a": 19.376, "b": 4.287, "c": 8.409, "beta": 100.97}, "sites": [["Ag", "2a", 0, 0, 0], ["Ag", "4i", 0.3098, 0, 0.6824], ["Y", "4i", 0.3275, 0, 0.1802], ["Sn", "2c", 0, 0, 0.5], ["Te", "4i", 0.1614, 0, 0.5553], ["Te", "4i", 0.1653, 0, 0.0787], ["Te", "4i", 0.4929, 0, 0.2351]], "relaxed_in": "r²SCAN+rVV10", "before_relaxation": {"source": "a calculated one from the Alexandria database", "space_group": "C2/m", "cell": {"a": 20.335, "b": 4.294, "c": 8.378, "beta": 101.73}, "sites": [["Ag", "2a", 0, 0, 0], ["Ag", "4i", 0.2965, 0, 0.6871], ["Y", "4i", 0.3234, 0, 0.186], ["Sn", "2c", 0, 0, 0.5], ["Te", "4i", 0.1575, 0, 0.5433], ["Te", "4i", 0.1673, 0, 0.0768], ["Te", "4i", 0.4826, 0, 0.223]]}}, "notes_on_the_results": {"notes": ["Through its 6 Te, Ag1 shares edges with 2 Ag, 4 Y and 2 Sn, and corners with 4 Ag (Ag–Te–Ag 100°), 2 Y and 4 Sn. Through its 5 Te, Ag2 shares edges with 4 Ag and 4 Y, and corners with 2 Ag (Ag–Te–Ag 100°), 4 Y and 3 Sn. Through its 6 Te, Y shares edges with 6 Ag, 4 Y and 2 Sn, and corners with 5 Ag. Through its 6 Te, Sn shares edges with 2 Ag, 4 Y and 2 Sn, and corners with 10 Ag.", "No lower state came from starting with parallel spins."], "on_the_method": {"known_error": "On compounds with a large volume per atom in our tests, it missed measured formation enthalpies by 0.06 eV per atom and volumes by 1.7% on average. Its competing phases and elements may have used any of our builds. Put on one zero, their energies agreed within 0.13 meV per atom in nine of ten, but about one magnetic run in fifty ended in another state."}}, "run_times": {"relaxation_and_ground_state": ["The learned potential PET-MAD, first guess at the structure, which DFT may not use (12 atoms): 12 s on 4 vCPUs (AMD EPYC).", "r²SCAN+rVV10 single point, 2 runs (12 atoms, 36 k-points, spin-polarised): 30 to 36 s each on 4 vCPUs (Intel Xeon).", "r²SCAN+rVV10 single point, 8 runs (12 atoms): from 5 s (120 k-points, light settings) to 27 s (288 k-points) on 16 vCPUs, summing to 1.9 min.", "r²SCAN+rVV10 relaxation, 3 runs (12 atoms): from 8 s (60 k-points, 5 steps) to 15 s (135 k-points, 6 steps) on 16 vCPUs (AMD EPYC), summing to 37 s.", "r²SCAN+rVV10 single point with band energies (12 atoms, 144 k-points, bands at 225 k-points): 39 s on 16 vCPUs (Intel Xeon).", "r²SCAN+rVV10 single point with density of states (12 atoms, 64 k-points, 512-point k-mesh for the density of states): 14 s on 16 vCPUs (AMD EPYC).", "r²SCAN+rVV10+SOC single point with density of states (12 atoms, 64 k-points, 512-point k-mesh for the density of states): 35 s on 16 vCPUs (AMD EPYC).", "Together these used 69 vCPU-minutes."]}}